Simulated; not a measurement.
{"formula": "CsCaUBr6", "space_group": "P-31c", "property": "Bader charges", "method": {"name": "r²SCAN+U (U = 1 eV on uranium), with Bader's analysis of the density", "program": "our DFT code", "known_error": "In our tests on over 100 crystals, our DFT code's and VASP's mean charges of an element differed by 0.01 e in the median, and by about 0.3 e at most, in perchlorates, where our DFT code's match a calculation with all the electrons."}, "notes": ["A Bader charge is not an oxidation state: in a salt it's usually smaller, and in an alloy it also counts how the atoms share the space.", "Our own script averages the atoms' charges, and gives any maximum of the density on a bond between two like atoms of a non-metal or metalloid to those atoms.", "The values leave out spin–orbit coupling.", "The remaining notes are on the crystal's structure and ground state.", "The ground state's moments on uranium are the spins alone, without the orbital moments that spin–orbit coupling brings. The real moments on uranium, and their order, may be quite different, or they may vanish.", "In our tests on UO₂, CeO₂ and CeF₃, the gap in r²SCAN+U was about 1 to 3 eV too narrow (against the measured gaps in Chen and Kaltsoyannis, J. Phys. Chem. C 126, 11426, 2022; Lukens et al., Chemical Science, 2023; and Itoh et al., Journal of Luminescence, 2009).", "With spin–orbit coupling a gap in r²SCAN+U is usually too narrow, so it needn't be nearer the real one than the gap without.", "r²SCAN+U can choose the wrong magnetic order, or give one to a crystal that really has none."], "caution": "The crystal's structure or ground state is in some doubt; see the notes after the results.", "values": {"mean_charges_e": {"Cs": 0.89, "Ca": 1.57, "U": 2.03, "Br": -0.75}, "mean_basin_volumes_Å3": {"Cs": 41.3, "Ca": 13.9, "U": 23.1, "Br": 44.3}}, "structure": {"cell": {"a": 7.603, "c": 15.798}, "sites": [["Cs", "2b", 0, 0, 0], ["Ca", "2c", "1/3", "2/3", 0.25], ["U", "2d", "2/3", "1/3", 0.25], ["Br", "12i", 0.0029, 0.3774, 0.1441]], "relaxed_in": "r²SCAN+U (U = 1 eV on uranium)", "starting_structure": "a calculated one from the Alexandria database"}, "ground_state": {"method": "r²SCAN+U", "program": "our DFT code", "energy_above_hull_meV_per_atom": 22, "magnetic_order": "ferromagnetic", "kind_of_order_is_decided_in_this_method": false}, "notes_on_the_results": {"notes": ["The basins leave out 13% of the cell, where the density is under 0.001 electrons per bohr³.", "The remaining notes are on the crystal's structure and ground state.", "The magnetic order is undecided, since the lowest states are too close to rank with confidence. The spins lie 7.6 Å or more apart and hardly couple, so they would be paramagnetic at all but the lowest temperatures."]}, "run_times": {"this_property": ["Our DFT code, r²SCAN+U single point with Bader charges (18 atoms, 75 k-points, spin-polarised): 52 s on 16 vCPUs (Intel Xeon)."]}}